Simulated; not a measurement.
{"formula": "BaSrMnS3", "space_group": "Cmcm", "property": "magnetocrystalline anisotropy and orbital moments", "method": {"name": "r²SCAN with spin–orbit coupling, in the projected form, by second variation", "program": "dft", "known_error": "On insulators with first-row d³ or high-spin d⁵ ions in our tests, it missed the measured anisotropy by up to 0.35 meV per magnetic atom. On eight of those in the DFT code, second variation missed by up to 0.13 meV, which was half of that crystal's measured value, and gave the wrong sign for one with a tiny anisotropy. r²SCAN has no unique form for spins that can tilt. On 60 random magnets with small cells, in the DFT code but with older PAW data and coarser k-meshes, the spin–orbit part in its multicollinear form, which we trust less, differed from the projected form's by a median of 21%, and had the other sign for 6. In the projected form, second variation came within 10% of self-consistent runs for 56 of the 58 of those that had both."}, "notes": ["In the calculated order, spins are opposed in all of the Mn–Mn pairs at 4.19 Å and in none at 5.69 Å. The real crystal's pattern can be another.", "The anisotropy is for 0 K, and includes the dipolar energy. We haven't tested the orbital moments against measurements.", "An element's sites are numbered as they come in the structure.", "The remaining notes are on the crystal's structure and ground state.", "Without a U, the gap in r²SCAN+rVV10 of a compound with moments on an open d shell can be several times too narrow.", "r²SCAN+rVV10 can choose the wrong magnetic order, or give one to a crystal that really has none."], "caution": "Some of these results are doubtful; see the notes after them.", "values": {"anisotropy_constant_MJ_per_m3": 0.046, "anisotropy_energy_meV_per_magnetic_atom": 0.046, "easy_axis": "[140]", "hard_axis": "c", "direction_is_clear_of_the_known_error": false, "orbital_moments_μB": {"spins along [140]": {"Mn": 0.007}, "spins along [1 −0.03 0]": {"Mn": 0.007}}}, "structure": {"cell": {"a": 4.187, "b": 13.604, "c": 11.254}, "sites": [["Ba", "4c", 0, 0.2522, 0.25], ["Sr", "4a", 0, 0, 0], ["Mn", "4c", 0, 0.5313, 0.25], ["S", "4c", 0, 0.9337, 0.25], ["S", "8f", 0, 0.3624, 0.584]], "relaxed_in": "r²SCAN+rVV10", "starting_structure": "a calculated one from the Open Quantum Materials Database"}, "ground_state": {"method": "r²SCAN+rVV10", "program": "dft", "energy_above_hull_meV_per_atom": 59, "magnetic_order": "antiferromagnetic"}, "notes_on_the_results": {"notes": ["Spin–orbit coupling is added to the collinear state by second variation. In r²SCAN the spin moments within atomic spheres are Mn ±4.04, S2 ±0.05 μB. Without spin–orbit coupling, and on a rough k-mesh, the gap is about 2.1 eV.", "The easiest direction comes out as [140]. Spins along [1 −0.03 0] cost 0.046 meV per magnetic atom more, and along c, the hardest, 0.052. The barrier between the first two is K = 0.046 MJ/m³. K is less than semilocal functionals usually miss by in an insulator, so which direction is easier isn't settled. The order has less symmetry than the crystal, and this is for the domain whose spins are reversed by the shortest step along [1 −1 0] and kept by that along [110].", "In meV per magnetic atom, the energy along [1 −0.03 0] less that along [140] is made of −0.001 from spin–orbit coupling in second variation and +0.047 from the dipolar fields between the atoms (without a sample's shape). Half the change in each element's spin–orbit energy is Ba +0.012, Sr +0.000, Mn −0.006, S −0.008. That splits what two elements cause together equally between them, and would add up to the first part if second order were exact.", "Orbital moments are means over a site's atoms, projected on orthogonalised (Löwdin) atomic orbitals, in second variation, and positive where parallel to the atom's spin.", "The elements' parts nearly cancel, so second variation may be far off a self-consistent result.", "The dipolar part is summed over the spin density of the run without spin–orbit coupling. It leaves out each atom's field on itself, taking an atom to be all the points that lie nearest to it. With touching spheres as the atoms, it would be +0.048 meV per magnetic atom, in place of +0.047.", "In its projected form, r²SCAN sees the spin density only along the direction that is being tested, so a tilt of the spins away from that direction has no exchange field.", "The finest k-mesh has 160 points, with a smearing of 0.05 eV. The directions are compared by their free energies at that smearing. The PAW data and the cutoff, of 528 eV, are the defaults of the DFT code."]}, "run_times": {"this_property": ["r²SCAN single point (24 atoms, 20 k-points, spin-polarised): 18 s on 8 vCPUs (Intel Xeon).", "NumPy and SciPy, dipolar sum over the spin density: 17 s on 8 vCPUs (Intel Xeon).", "r²SCAN single point with force-theorem magnetic anisotropy, continued from the converged state, 2 runs (24 atoms, 20 k-points, spin-polarised): 64 s and 3.1 min (160-point k-mesh for the non-self-consistent bands) on 8 vCPUs (Intel Xeon).", "Together these used 38 vCPU-minutes."]}}